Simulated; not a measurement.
{"formula": "Bi2ZnB2O7", "space_group": "Pba2", "property": "orbital make-up of the electronic states", "method": {"name": "r²SCAN, with Löwdin's projections of the states", "program": "our DFT code", "known_error": "In our tests on 61 crystals, our DFT code and VASP agreed within 0.05 eV on a centre and 1 point on a share nine times in ten, but another choice of orbitals often changes a share by 10 to 60% of itself, and typically moves a centre by 0.1 eV, or by 0.3 for an early metal's d and 0.7 for a metal's p."}, "notes": ["Our DFT code projects the states on free atoms' orbitals, made orthogonal by Löwdin's method, and our own script averages over energy, so counts and shares are approximate.", "A shell's centre is the mean energy of the middle 80% of its filled states, over all its element's atoms, and its marks are the means around their 10% and 90% points. Its count includes its share of the bonds, so a formally empty shell has one too.", "What a shell has below the lowest energy that is counted, as in the 2s bands of N, O and F, is left out, so its count can be short.", "In our tests against measurement (in arXiv:1505.05245 and arXiv:2007.11150), r²SCAN put the d states of Zn and Cd 1.6 to 3.2 eV too high.", "Energies are from the valence-band top, and states are counted down to −12 eV, or −17 for Bi 6s and Zn 3d. A shell may have gaps between its marks, so its centre is a mean and needn't be a level. Weight in a distant band can pull a mark far out, and the centre too.", "The shares of the highest filled and the lowest empty state are means over any states that are degenerate with them. Those within 0.3 eV can differ, since a flatter band nearby can outweigh that state.", "The rest of the states lies in shells that aren't named, such as most elements' outer s, or in no orbital, as between the atoms. Most metals' empty p shells aren't projected on, so their neighbours' counts and shares take in part of that weight.", "These states are calculated without spin–orbit coupling, which would split Bi 6p.", "The remaining notes are on the crystal's structure and ground state.", "With spin–orbit coupling a gap in r²SCAN is usually too narrow, so it needn't be nearer the real one than the gap without."], "caution": "The crystal's structure or ground state is in some doubt; see the notes after the results.", "values": {"filled_shells": {"Bi 6s": {"electrons_per_atom": 1.8, "centre_eV": -8.06, "lower_mark_eV": -9.9, "upper_mark_eV": -0.9}, "Bi 6p": {"electrons_per_atom": 1.3, "centre_eV": -3.65, "lower_mark_eV": -6.1, "upper_mark_eV": -1.1}, "Zn 3d": {"electrons_per_atom": 9.9, "centre_eV": -4.27, "lower_mark_eV": -5.6, "upper_mark_eV": -1.9}, "B 2p": {"electrons_per_atom": 1.0, "centre_eV": -5.28, "lower_mark_eV": -7.9, "upper_mark_eV": -2.7}, "O 2p": {"electrons_per_atom": 5.0, "centre_eV": -3.07, "lower_mark_eV": -6.9, "upper_mark_eV": -0.7}}, "shares_within_0.3_eV_of_the_valence_band_top_percent": {"O 2p": 78, "Bi 6s": 13, "Bi 6p": 6, "Zn 3d": 2, "the rest": 2}, "shares_within_0.3_eV_of_the_conduction_band_bottom_percent": {"Bi 6p": 70, "O 2p": 10, "B 2p": 2, "the rest": 18}, "shares_of_the_highest_filled_state_percent": {"O 2p": 75, "Bi 6s": 14, "Bi 6p": 8, "Zn 3d": 1, "the rest": 2}, "shares_of_the_lowest_empty_state_percent": {"Bi 6p": 70, "O 2p": 8, "B 2p": 2, "the rest": 19}}, "structure": {"cell": {"a": 10.832, "b": 11.007, "c": 4.903}, "sites": [["Bi", "4c", 0.0155, 0.1873, 0], ["Bi", "4c", 0.1801, 0.5326, -0.0025], ["Zn", "4c", 0.241, 0.2597, 0.5087], ["B", "4c", 0.0151, 0.6271, 0.4552], ["B", "4c", 0.1158, 0.9801, 0.495], ["O", "2a", 0, 0, 0.6196], ["O", "2b", 0, 0.5, 0.3651], ["O", "4c", 0.0214, 0.6411, 0.751], ["O", "4c", 0.086, 0.298, 0.3315], ["O", "4c", 0.1306, 0.672, 0.3134], ["O", "4c", 0.1346, 0.0233, 0.2399], ["O", "4c", 0.198, 0.9157, 0.6429], ["O", "4c", 0.2, 0.175, 0.8421]], "relaxed_in": "r²SCAN", "starting_structure": "a measured one from the Crystallography Open Database"}, "ground_state": {"method": "r²SCAN", "program": "our DFT code", "energy_above_hull_meV_per_atom": 0, "magnetic_order": "none"}, "notes_on_the_results": {"notes": ["The remaining notes are on the crystal's structure and ground state.", "The ground state's band edges weren't searched for again with spin–orbit coupling, so its gap with that may be too wide.", "Without spin–orbit coupling, a wide gap in r²SCAN of an oxide of Bi is typically within about 10% of the measured edge of absorption."]}, "run_times": {"this_property": ["Our DFT code, r²SCAN single point with density of states (48 atoms, 45 k-points, 300-point k-mesh for the density of states): 2.9 min on 16 vCPUs (AMD EPYC)."]}}